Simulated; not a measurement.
{"formula": "C7H8ClCuN3O2", "space_group": "P-1", "property": "refractive index and optical absorption", "method": {"name": "r²SCAN+rVV10 by independent particles, moved to HSE06's gap, without excitons, local fields, phonons or spin–orbit coupling", "program": "dft", "known_error": "We have no test on magnets, and in our tests on 54 other crystals with direct gaps over 1.2 eV, it missed the refractive index measured below the gap by 3% on average."}, "notes": ["The onsets share the error of HSE06's gap. In our tests on nine magnetic oxides of copper, HSE06's gap was always wider than the measured one, by 1.4 eV on average.", "The remaining notes are on the crystal's structure and ground state.", "r²SCAN binds monovalent Cu in oxides too weakly against divalent Cu and the metal, by about 0.1 eV for each Cu atom in our test against measurement. So it makes Cu₂O unstable against CuO and Cu, though the real one is stable. r²SCAN binds monovalent Cu in halides too weakly against divalent Cu and the metal, by 0.3 to 0.5 eV for each Cu atom in our tests against measurement. So it makes the real CuCl, CuBr and CuI unstable, and halides with less Cu too stable.", "Without a U, the gap in r²SCAN+rVV10 of a compound with moments on an open d shell can be several times too narrow.", "r²SCAN+rVV10 can choose the wrong magnetic order, or give one to a crystal that really has none."], "caution": "Some of these results are doubtful; see the notes after them.", "structure": {"cell": {"a": 6.737, "b": 8.184, "c": 8.834, "alpha": 68.25, "beta": 73.52, "gamma": 71.2}, "sites": [["Cu", "2i", 0.2231, 0.4542, 0.0801], ["C", "2i", 0.1375, 0.224, 0.4584], ["C", "2i", 0.2259, 0.1103, 0.3417], ["C", "2i", 0.2422, 0.846, 0.8387], ["C", "2i", 0.2561, 0.9962, 0.8675], ["C", "2i", 0.2811, 0.7663, 0.0937], ["C", "2i", 0.2829, 0.3435, 0.437], ["C", "2i", 0.2958, 0.6426, 0.2573], ["O", "2i", 0.2487, 0.1954, 0.1834], ["O", "2i", 0.2738, 0.9432, 0.3958], ["N", "2i", 0.2582, 0.7046, 0.9805], ["N", "2i", 0.2798, 0.9436, 0.0279], ["N", "2i", 0.2759, 0.4844, 0.2787], ["H", "2i", -0.0186, 0.3098, 0.432], ["H", "2i", 0.1147, 0.1338, 0.5848], ["H", "2i", 0.223, 0.8323, 0.7271], ["H", "2i", 0.2536, 0.1335, 0.7896], ["H", "2i", 0.2334, 0.4037, 0.538], ["H", "2i", 0.2833, 0.0294, 0.0888], ["H", "2i", 0.3186, 0.6849, 0.353], ["H", "2i", 0.4476, 0.2624, 0.441], ["Cl", "2i", 0.2001, 0.4407, 0.8319]], "relaxed_in": "r²SCAN+rVV10", "starting_structure": "a measured one from the Crystallography Open Database"}, "values": {"refractive_index_at_long_wavelengths": 1.79, "electronic_permittivity": 3.2, "refractive_index_at_589_nm": 1.83, "refractive_index_at_589_nm_by_polarisation": {"nearly perpendicular to the bc plane": 1.6, "at 34° from c": 1.84, "at 55° from b": 2.03}, "birefringence_at_long_wavelengths": 0.389, "birefringence_at_589_nm": 0.439, "abbe_number": 23, "onset_of_direct_absorption_at_1_per_μm_eV": 3.53, "onset_above_band_gap_eV": 0.0, "onset_of_direct_absorption_at_10_per_μm_eV": 3.58, "direct_absorption_at_589_nm_per_μm": 0, "efficiency_of_an_ideal_solar_cell_0.5_μm_thick_by_direct_absorption_percent": 0.6}, "ground_state": {"method": "r²SCAN+rVV10", "program": "dft", "energy_above_hull_meV_per_atom": 210, "magnetic_order": "antiferromagnetic"}, "notes_on_the_results": {"notes": ["Every transition is moved up by 1.84 eV, which makes the least direct gap 3.53 eV, as in HSE06. That is also its band gap.", "The transition across r²SCAN+rVV10's least direct gap is forbidden or nearly so: its Kane energy 2|p|²/m is under 0.01 eV. The first transition at that point whose mean Kane energy is 1 eV or more lies 1.48 eV higher. But absorption is strong just above that gap, so the transition across the least direct gap doesn't describe the edge.", "Some polarisation reaches 1 per μm at 3.53 eV, but from 3.66 to 3.84 eV none does, and only at 3.87 eV do they all. The first polarisation lies at 3° from c and the last nearly perpendicular to the ab plane, 26° apart. In between, the strongest absorption falls back to 0.00 per μm, at 3.74 eV.", "Up to 11 eV, the mean ε₂, smoothed by 0.1 eV, has peaks of 4.4 at 5.1 eV, 1.5 at 6.0 eV and 2.3 at 7.8 eV.", "The shift exceeds the gap that it corrects, so the strength of the absorption near the edge is uncertain. Where that absorption is strong, the index is uncertain too, even at long wavelengths. In a magnet one shift for all transitions is crude, and those within an ion's own shell, which colour many such crystals, are missing. Local fields, which are strong in a molecule or a molecular ion, would lower the index most along its bonds, and can halve the birefringence, though they hardly changed a carbonate's.", "A weaker band lies below the main absorption, and the onset at 1 per μm may be either's."]}, "run_times": {"this_property": ["HSE06 single point with band energies (88 atoms, 12 k-points, bands at 7 k-points, spin-polarised): 1.9 min on 32 vCPUs (AMD EPYC).", "r²SCAN+rVV10 single point with independent-particle optics (88 atoms, 60 k-points, 385 bands, k·p interpolation between the k-points, spin-polarised): 5.3 min on 16 vCPUs (Intel Xeon).", "r²SCAN+rVV10 single point with independent-particle optics (88 atoms, 60 k-points, 1 k-point for the optics, 113 empty bands, spin-polarised): 4.2 min on 16 vCPUs (AMD EPYC).", "Together these used 3.5 vCPU-hours."]}}